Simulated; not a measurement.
{"formula": "Sr2Cu2FeAlO7", "space_group": "Ima2", "property": "electric field gradients and quadrupole couplings", "method": {"name": "r²SCAN+U (U = 3 eV on Cu and 2.5 eV on Fe)", "program": "dft", "known_error": "In our tests on 74 crystals, none a known magnet or with a U, 83 quadrupole couplings lay typically 10% from the measured ones, but small ones can be far off, and in four salts with nearly degenerate d orbitals Fe's Mössbauer splittings were mostly 1.6 to 3 times too large."}, "notes": ["The gradients are for atoms at rest. Vzz is the tensor's principal value of largest size. A coupling is the size of eQVzz/h, for the isotope's tabulated quadrupole moment Q (Stone, IAEA, INDC(NDS)-0833, 2021). A site's number counts its element's sites in the structure's order.", "The gradients are those of the magnetic state, whose order, uneven filling of the orbitals or slight distortion can give a site a gradient or an asymmetry that the structure's symmetry forbids. Where it makes a site's atoms differ, the largest is given. An NQR line leaves out the hyperfine field of that order, which would split it.", "The remaining notes are on the crystal's structure and ground state.", "In our tests on ten oxides and oxychlorides of divalent Cu, the gap in r²SCAN with a U missed measured ones by 0.4 eV on average, and was from 1.0 too narrow to 0.4 too wide.", "r²SCAN+U can choose the wrong magnetic order, or give one to a crystal that really has none.", "Where Cu is beyond divalent, the gap and the moments can be false: r²SCAN with a U gave both to LaCuO₃, whose films are paramagnetic metals (Wang et al., arXiv:2504.07369, 2025)."], "caution": "Some of these results are doubtful; see the notes after them.", "values": {"sites": {"Sr": {"Vzz_1e21_V_per_m2": -7.55, "asymmetry": 0.72, "isotope": "87Sr", "quadrupole_coupling_size_MHz": 55.7, "highest_NQR_line_MHz": 8.88}, "Cu": {"Vzz_1e21_V_per_m2": -9.26, "asymmetry": 0.05, "Vzz_axis": "along a", "isotope": "63Cu", "quadrupole_coupling_size_MHz": 49.3, "highest_NQR_line_MHz": 24.6}, "Fe": {"Vzz_1e21_V_per_m2": -10.1, "asymmetry": 0.44}, "Al": {"Vzz_1e21_V_per_m2": -2.73, "asymmetry": 0.08, "isotope": "27Al", "quadrupole_coupling_size_MHz": 9.69, "highest_NQR_line_MHz": 2.9}, "O1": {"Vzz_1e21_V_per_m2": -4.96, "asymmetry": 0.84, "isotope": "17O", "quadrupole_coupling_size_MHz": 3.07, "highest_NQR_line_MHz": 0.834}, "O2": {"Vzz_1e21_V_per_m2": 8.32, "asymmetry": 0.92, "isotope": "17O", "quadrupole_coupling_size_MHz": 5.15, "highest_NQR_line_MHz": 1.38}, "O3": {"Vzz_1e21_V_per_m2": 8.29, "asymmetry": 0.94, "isotope": "17O", "quadrupole_coupling_size_MHz": 5.13, "highest_NQR_line_MHz": 1.37}, "O4": {"Vzz_1e21_V_per_m2": 3.62, "asymmetry": 0.16, "isotope": "17O", "quadrupole_coupling_size_MHz": 2.24, "highest_NQR_line_MHz": 0.669}}}, "structure": {"cell": {"a": 22.808, "b": 5.348, "c": 5.278}, "sites": [["Sr", "8c", 0.1482, 0.0121, 0], ["Cu", "8c", 0.0601, 0.5008, 0.0074], ["Fe", "4b", 0.25, 0.565, 0.9564], ["Al", "4a", 0, 0, 0.0065], ["O", "4b", 0.25, 0.6077, 0.5985], ["O", "8c", 0.0536, 0.1784, 0.1858], ["O", "8c", 0.0546, 0.677, 0.331], ["O", "8c", 0.1719, 0.0299, 0.5172]], "relaxed_in": "r²SCAN+U (U = 3 eV on Cu and 2.5 eV on Fe)", "starting_structure": "a calculated one from the Materials Project"}, "ground_state": {"method": "r²SCAN+U", "program": "dft", "energy_above_hull_meV_per_atom": 81, "magnetic_order": "antiferromagnetic"}, "notes_on_the_results": {"notes": ["Among the atoms of Cu, Vzz lies along 2 different directions.", "By Löwdin's projections, Cu's d orbitals hold 9.32 electrons, and dxy + dx²−y² − (dxz + dyz)/2 − dz² is −0.57, with z along the axis of Vzz. These counts move charge from anions to cations, so they compare only between sites with like neighbours, and to about 0.03 electron. A positive imbalance makes Vzz more positive, but uneven p orbitals, which aren't counted, often outweigh it.", "Where the asymmetry is near 1, Vzz's sign and axis say little.", "The remaining notes are on the crystal's structure and ground state.", "The crystal's relaxation began in space group C2 with 26 atoms in the primitive cell, and ended within 0.03 Å of the higher symmetry of space group Ima2.", "In rougher runs, whose k-points may differ, another magnetic order lies only 2.1 meV per Cu or Fe atom above the one that is given, and has a gap in r²SCAN+U that is about 0.3 eV narrower.", "The electrons with a U may settle in several states, and this is the lowest that a search found in this cell."]}, "run_times": {"this_property": ["r²SCAN+U single point with electric field gradients (26 atoms, 128 k-points, spin-polarised): 2.5 min on 16 vCPUs (AMD EPYC).", "r²SCAN+U single point (26 atoms, 128 k-points, spin-polarised): 3.1 min on 16 vCPUs (AMD EPYC).", "Together these used 91 vCPU-minutes."]}}